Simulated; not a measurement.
{"formula": "As2Te3", "space_group": "C2/m", "property": "point defect", "of": {"defect": "Sn on As's site", "site": ["As", "4i", 0.295, 0, 0.8586]}, "method": {"name": "r²SCAN+rVV10 supercell at one k-point, searched from several starting structures in PBEsol, corrected for its size, and set against HSE06's band edges, with the energies of the states that are stable or nearly so from a larger supercell of 100 atoms", "program": "VASP 6.6.1, with our DFT code for the band edges and the permittivity, and pydefect 0.10.1 for the correction", "known_error": "Twenty donors' levels were 0.15 eV from measured ones on average, but the seven deeper than 0.1 eV were 0.4 off and the worst 1.4; formation energies were 0.5 eV off for Schottky and Frenkel pairs, nearly all in halides, and a like calculation of neutral oxygen vacancies was 0.8 eV off; those tests had no larger supercell."}, "notes": ["The remaining notes are on the crystal's structure and ground state.", "Without spin–orbit coupling, a narrow gap in r²SCAN+rVV10 of a compound of Sb, Te, Hg or Tl can be too wide as well as too narrow.", "With spin–orbit coupling a gap in r²SCAN+rVV10 is usually too narrow, so it needn't be nearer the real one than the gap without."], "caution": "Some of these results are doubtful; see the notes after them.", "values": {"host_band_gap_eV": 0.76, "stable_charges": [1, 0, -1], "transition_levels": [{"charges": "+1/0", "above_valence_band_eV": 0.39, "below_conduction_band_eV": 0.37}, {"charges": "0/-1", "above_valence_band_eV": 0.46, "below_conduction_band_eV": 0.3}], "formation_energy_with_fermi_level_at_valence_band_top_eV": {"+1": -0.01, "0": 0.38, "-1": 0.84}, "formation_energy_with_fermi_level_in_mid_gap_eV": 0.37, "growth_for_these_energies": {"favours_the_defect": "most", "chemical_potentials_from_elements_at_0_K_eV": {"Sn": -0.59, "As": -0.02}, "in_equilibrium_with": ["elemental Te", "solid Sn₃Te₄ from Alexandria"]}, "unpaired_electrons": {"+1": 0, "0": 1, "-1": 0}, "capture_of_a_carrier": {"charge_before": -1, "captures": "hole", "zero_phonon_line_eV": 0.46, "relaxation_energy_eV": 0.09, "mean_phonon_energy_meV": null, "huang_rhys_factor": null, "classical_barrier_to_nonradiative_capture_eV": null, "emission_peak_if_radiative_eV": 0.37, "emission_width_at_300_K_eV": 0.16}}, "structure": {"cell": {"a": 14.624, "b": 4.022, "c": 9.994, "beta": 94.77}, "sites": [["As", "4i", 0.1179, 0, 0.4386], ["As", "4i", 0.295, 0, 0.8586], ["Te", "4i", 0.1284, 0, 0.9681], ["Te", "4i", 0.2787, 0, 0.336], ["Te", "4i", 0.465, 0, 0.712]], "relaxed_in": "r²SCAN+rVV10", "starting_structure": "a measured one from the Crystallography Open Database"}, "ground_state": {"method": "r²SCAN+rVV10", "program": "our DFT code", "energy_above_hull_meV_per_atom": 0, "magnetic_order": "none"}, "notes_on_the_results": {"notes": ["Charges from +1 to −1 were calculated, in a supercell of 50 atoms whose images lie 10.0 Å apart. There, at one mean-value k-point, away from Γ, VASP relaxed 27 defect structures with PBEsol, and then, with r²SCAN+rVV10, the best at each charge that the defect held. A relaxation stops, often at its first step in the second functional, once it is predicted to gain under 4 meV more in the first or 8 meV in the second, and that gain is counted. One that runs out of steps may have up to 50 meV left. The size correction (after Kumagai and Oba) uses a static permittivity of 21 to 137 by axis. Each of two sites of As had its own search through the charges. The numbers here are for the site As2, on which the defect costs least in r²SCAN+rVV10, to within 0.05 eV, at a charge of +1.", "Aligned by the mean electrostatic potential, HSE06's valence-band top lies 0.13 eV below r²SCAN+rVV10's, and its conduction-band bottom 0.11 eV above r²SCAN+rVV10's, whose gap is 0.52 eV with the supercell's settings. These values leave out spin–orbit coupling, which narrows the ground state's gap by 0.14 eV. Unless it is said below, a deep level stays put while those edges move, so its depth changes by that edge's shift.", "With r²SCAN+rVV10, VASP also relaxed the states that are stable or nearly so in a larger supercell, of 100 atoms whose images lie 14.6 Å apart, and corrected them likewise. That changed their energies by +0.12 eV at +1, +0.09 eV at 0 and +0.10 eV at −1. The results include those changes, while the structures, the relaxation that follows a capture and any other state's energy are the first cell's. Counting from the valence-band top, the first cell alone gave (+1/0) at 0.42 eV; (0/−1) at 0.45 eV. A still larger cell might move the formation energy by up to as much again, either way.", "At a charge of −1, it has 6 Te at 2.96 to 3.08 Å, where As had 6 Te at 2.75 to 2.99 Å. At a charge of 0, with one unpaired electron and 38% of the atoms' spin on one Sn and three Te, it has 6 Te at 2.92 to 3.09 Å, where As had 6 Te at 2.75 to 2.99 Å. At a charge of +1, it has 6 Te at 2.87 to 3.11 Å, where As had 6 Te at 2.75 to 2.99 Å.", "At a charge of −1 the defect can capture a hole from the valence-band top, which frees 0.46 eV. The atoms then move, by 2.1 amu^½ Å in mass-weighted distance, and give 0.09 eV to phonons, so the emission peaks at 0.37 eV. Of that relaxation, 0.02 eV is the correction for the cell's size, mostly for the ions' polarisation beyond it. The motion and its forces are only those within the cell. They relax too little within the cell for the phonons' energy to be told from noise, but by a classical estimate the band is 0.16 eV wide at half its height at 300 K. As it came, that energy is 15 meV, for a Huang–Rhys factor of 6.0, which is only for information. The two states' parabolas cross 0.40 eV up, which is the classical barrier to capture without light. Any error in HSE06's gap passes into these energies. With so little relaxation the barrier can't be told from noise either. In our tests in GaN, this method's emission peaks were 0.15 to 0.9 eV too low.", "The levels on the other site are only for information, and are from r²SCAN+rVV10's energies in the first supercell, counted from HSE06's valence-band top. On As1 it costs 0.12 eV less in mid-gap, and has (+1/−1) at 0.16 eV.", "With the Fermi level less than 0.01 eV above the valence-band top its energy is below zero, so it would form until it had pushed the Fermi level back.", "The charge 0 is stable by only 0.03 eV, which is within this method's error, so it may not be stable at all. Only the nearest neighbours are listed, so longer bonds may be left out. An element's sites are numbered in the order in which the structure lists them."]}, "run_times": {"this_property": ["Our DFT code, r²SCAN single point, 2 runs (10 atoms): 6 s (40 k-points) and 16 s (120 k-points) on 4 vCPUs.", "Our DFT code, r²SCAN single point with band energies, 2 runs (10 atoms, 96 k-points): 3 s (bands at 26 k-points) and 3 s (bands at 141 k-points) on one H100 GPU.", "Our DFT code, r²SCAN single point with band energies, 2 runs (10 atoms, 96 k-points): 7 s (bands at 86 k-points) and 7 s (bands at 70 k-points) on 16 vCPUs (AMD EPYC).", "Our DFT code, r²SCAN single point with band energies (10 atoms, 81 k-points, bands at 4 k-points): 10 s on 4 vCPUs (Intel Xeon 6975P-C).", "Our DFT code, HSE06 single point with band energies (10 atoms, 60 k-points, bands at 12 k-points): 4.5 min on 16 vCPUs (AMD EPYC).", "Our DFT code, r²SCAN DFPT Γ-point phonons, permittivity and Born charges with their ground state (10 atoms, 120 k-points, 1,120-point k-mesh for the density and further k-points of its own for the field's response): 12 s on one H100 GPU.", "pydefect, finite-size charge corrections, 28 runs: 2 to 5 s each on 4 vCPUs, summing to 74 s.", "Its runs, timed or not, include those on the perfect crystal, and any on an element, but not those behind its hull of competing phases."]}}